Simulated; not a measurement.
{"formula": "Zr3FeGa3", "space_group": "C2/m", "property": "relaxed structure and formation energy", "method": {"name": "r²SCAN", "program": "dft", "known_error": "On magnetic metals in our tests, it missed measured formation enthalpies by 0.08 eV per atom and volumes by 2% on average. Its competing phases and elements may have used any of our builds. Put on one zero, their energies agreed within 0.13 meV per atom in nine of ten, but about one magnetic run in fifty ended in another state."}, "notes": ["A learned potential took the relaxation's first steps, and DFT finished it. No distortion of lower symmetry was looked for, except any that an order of spins or orbitals brings, so the crystal may be unstable against one.", "The hull is built from a list of measured and predicted phases of these elements, in the same method. Most of those were relaxed by a learned potential and then loosely by DFT, which in a few left the potential's cell as it was.", "In our tests the cohesive energies of 22 transition metals missed by 0.4 eV per atom on average, and a compound carries its elements' errors in proportion.", "The states at the Fermi level are averaged over about 0.1 eV.", "A label such as Zr1 counts that element's sites, in the structure's order.", "The formation energy is relative to ω-Zr (lower in r²SCAN than its usual form), ferromagnetic bcc Fe and α-Ga.", "Our list of phases has no other structure of this formula, so none was compared.", "r²SCAN puts the magnetic metals Cr, Fe and Co too low in energy beside many of their compounds, so one that has been made can seem unstable, most of all where that element is among its competing phases. In our tests, the formation energies of CoSb, Co₂P, Zr₂Co, HfCo₂, FeGe, FeSi and Cr₃Si lay about 0.1 to 0.2 eV per atom above measured ones, but those of Pt's alloys with Cr or Fe (CrPt₃, FePt, FePt₃ and Fe₃Pt) lay about as far below.", "r²SCAN can give a metal moments that are too large, or that the real one lacks, and can choose the wrong order."], "structure": {"cell": {"a": 10.32, "b": 3.925, "c": 13.319, "beta": 109.75}, "sites": [["Zr", "4i", 0.0239, 0, 0.3769], ["Zr", "4i", 0.1084, 0, 0.9219], ["Zr", "4i", 0.2418, 0, 0.2299], ["Fe", "4i", 0.2658, 0, 0.5967], ["Ga", "4i", 0.3733, 0, 0.4536], ["Ga", "4i", 0.3844, 0, 0.9252], ["Ga", "4i", 0.4715, 0, 0.769]], "relaxed_in": "r²SCAN", "before_relaxation": {"source": "a calculated one from the Alexandria database", "space_group": "C2/m", "cell": {"a": 10.298, "b": 3.895, "c": 13.461, "beta": 109.43}, "sites": [["Zr", "4i", 0.0278, 0, 0.3792], ["Zr", "4i", 0.1093, 0, 0.922], ["Zr", "4i", 0.2419, 0, 0.2329], ["Fe", "4i", 0.271, 0, 0.6009], ["Ga", "4i", 0.3693, 0, 0.4539], ["Ga", "4i", 0.3838, 0, 0.9248], ["Ga", "4i", 0.474, 0, 0.7692]]}}, "values": {"formation_energy_eV_per_atom": -0.554, "energy_above_hull_meV_per_atom": 67, "cohesive_energy_eV_per_atom": 4.88, "band_gap_eV": 0.0, "states_at_fermi_level_per_eV_per_atom": 0.51, "unenhanced_sommerfeld_coefficient_mJ_per_K2_per_mol_of_atoms": 1.19, "density_g_per_cm3": 7.05, "volume_Å3_per_atom": 18.14, "magnetic_order": "antiferromagnetic", "kind_of_order_is_decided_in_this_method": true, "net_moment_μB_per_formula_unit": 0.0, "dimensions_of_bonding": 3, "is_polar": false, "nearest_neighbours_Å": {"Fe–Ga": 2.39, "Ga–Ga": 2.49, "Zr–Ga": 2.77}, "neighbours": {"Zr1": "6 Ga (2 at 2.77, 2 at 2.90 and 2 at 2.91 Å), 4 Fe (2 at 2.86, 1 at 3.13 and 1 at 3.14 Å) and 5 Zr at 3.45 to 3.75 Å [1 more Ga at 3.40 Å]", "Zr2": "7 Ga at 2.81 to 3.04 Å and 7 Zr at 3.49 to 3.75 Å", "Zr3": "6 Ga (3 at 2.83 and 3 at 2.95 Å), 2 Fe at 3.05 Å and 6 Zr at 3.45 to 3.53 Å", "Fe": "4 Ga (2 at 2.39, 1 at 2.51 and 1 at 2.55 Å) and 6 Zr at 2.86 to 3.14 Å", "Ga1": "3 Fe (2 at 2.39 and 1 at 2.51 Å), 1 Ga at 2.49 Å and 5 Zr (1 at 2.83, 2 at 2.90 and 2 at 2.91 Å)", "Ga2": "2 Ga at 2.53 and 2.54 Å (98° apart) and 7 Zr (2 at 2.81, 3 at 2.83 and 2 at 3.04 Å)", "Ga3": "1 Ga at 2.53 Å, 1 Fe at 2.55 Å and 7 Zr (2 at 2.77, 2 at 2.84 and 3 at 2.95 Å)"}, "shortest_distances_of_other_pairs_Å": {"Fe–Fe": 3.17}, "lowest_mixture_of_other_formulas": [{"formula": "ZrGa", "space_group": "I4_1/amd", "share_of_atoms": 0.857, "formation_energy_eV_per_atom": -0.724, "structure_is_from": "the Materials Project"}, {"formula": "Fe", "share_of_atoms": 0.143}], "energy_above_that_mixture_meV_per_atom": 67}, "run_times": {"relaxation_and_ground_state": ["The learned potential PET-OMat, first guess at the structure, which DFT may not use (14 atoms): 8 s on 4 vCPUs (Intel Xeon).", "r²SCAN single point (14 atoms, 36 k-points, spin-polarised): 41 s on 4 vCPUs (Intel Xeon).", "r²SCAN single point, 21 runs: from 6 s (14 atoms, 200 k-points, light settings) to 3.8 min (56 atoms, 72 k-points, spin-polarised, light settings) on 16 vCPUs, summing to 18 min.", "r²SCAN relaxation, 2 runs (spin-polarised): 34 s (14 atoms, 144 k-points, 6 steps) and 71 s (28 atoms, 72 k-points, 5 steps) on 16 vCPUs (Intel Xeon).", "r²SCAN single point with band energies (28 atoms, 216 k-points, bands at 156 k-points, spin-polarised): 4.1 min on 16 vCPUs (Intel Xeon).", "Together these used 6.5 vCPU-hours."]}}